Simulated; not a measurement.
{"formula": "Ca2ZnGe2O7", "space_group": "P-42_1m", "property": "surface energy and band edges", "of": {"face": "(1 0 0)", "termination": "O (out of CaO), with Ca (out of CaO) at 1.28 Å, GeO at 1.47 Å, O at 1.91 Å, ZnO at 2.60 Å, O at 3.29 Å, GeO at 3.73 Å, CaO at 3.95 Å, CaO at 5.23 Å and GeO at 5.45 Å beneath it as cut"}, "method": {"name": "r²SCAN on a slab", "program": "dft"}, "notes": ["The cut isn't flat, but goes round some atoms.", "The cut breaks 14.6 Ca–O (2.40 to 2.49 Å) and 4.9 Zn–O (1.93 Å) bonds per nm², for the two new faces together.", "The slab is bare and stoichiometric. A learned potential (PET-OMat) chose its cut and starting positions, from which r²SCAN relaxed it, with its middle held.", "The remaining notes are on the crystal's structure and ground state.", "The gap in r²SCAN is typically 20 to 30% too narrow, by our tests."], "caution": "Some of these results are doubtful; see the notes after them.", "structure": {"cell": {"a": 7.959, "c": 5.155}, "sites": [["Ca", "4e", 0.1661, 0.6661, 0.4917], ["Zn", "2a", 0, 0, 0], ["Ge", "4e", 0.3549, 0.8549, 0.0568], ["O", "2c", 0, 0.5, 0.7985], ["O", "4e", 0.3604, 0.8604, 0.7234], ["O", "8f", 0.0864, 0.1732, 0.7747]], "relaxed_in": "r²SCAN", "starting_structure": "a measured one from the Crystallography Open Database", "slab": {"atoms": 72, "thickness_A": 23.9, "surface_cell": {"a": 5.15, "b": 7.96, "gamma": 90.0}}}, "values": {"surface_energy_J_per_m2": null, "ionisation_energy_eV": null, "electron_affinity_eV": null}, "ground_state": {"method": "r²SCAN", "program": "dft", "energy_above_hull_meV_per_atom": 29, "magnetic_order": "none"}, "notes_on_the_results": {"notes": ["More than 3.5 Å below the face, neighbouring atoms move 0.6 Å against each other as the slab relaxes, so it may no longer be a piece of this crystal. So its figures are unreliable, and none is given as a value."], "on_the_method": {"known_error": "None applies, since it gives no value."}}, "run_times": {"this_property": ["The learned potential PET-OMat, first guess at the structure, which DFT may not use (24 atoms): 13 s on 4 vCPUs (AMD EPYC).", "The learned potential PET-OMat, screening and relaxations of candidate slabs, 3 runs (at most 128 atoms): from 5.2 min (1 face) to 11 min (12 faces) on 16 vCPUs, summing to 23 min.", "r²SCAN relaxation in a fixed cell (72 atoms, 6 k-points, cell with vacuum, 5 steps): 37 s on 16 vCPUs (AMD EPYC).", "r²SCAN single point, 2 runs: 15 s (24 atoms, 54 k-points) and 89 s (72 atoms, 9 k-points, cell with vacuum) on 4 vCPUs.", "r²SCAN relaxation in a fixed cell, 5 runs (cell with vacuum): from 32 s (48 atoms, 8 k-points, 6 steps) to 88 s (72 atoms, 12 k-points, 10 steps) on 16 vCPUs (AMD EPYC), summing to 4.6 min.", "r²SCAN single point, 4 runs: from 34 s (24 atoms, 48 k-points) to 2.4 min (120 atoms, 9 k-points, cell with vacuum) on 4 vCPUs, summing to 4.8 min.", "r²SCAN single point, 5 runs (cell with vacuum): from 16 s (48 atoms, 6 k-points) to 38 s (72 atoms, 12 k-points) on 16 vCPUs (AMD EPYC), summing to 2.1 min.", "r²SCAN single point with band energies, 3 runs (cell with vacuum): from 94 s (72 atoms, 8 k-points, bands at 18 k-points) to 3.1 min (120 atoms, 9 k-points, bands at 14 k-points) on 16 vCPUs (AMD EPYC), summing to 6.3 min.", "r²SCAN single point with band energies, 2 runs (24 atoms, bands at 1 k-point): 8 s (36 k-points) and 12 s (16 k-points) on 4 vCPUs.", "HSE06 single point (24 atoms, 16 k-points): 11 s on 16 vCPUs (AMD EPYC).", "HSE06 single point (48 atoms, 6 k-points, cell with vacuum): 88 s on 16 vCPUs (AMD EPYC).", "Together these used 11 vCPU-hours.", "These runs were for 3 cuts of its faces together."]}}